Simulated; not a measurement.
{"fragment": "W(CO)5", "formula": "WC5O5", "face": "tetragonal WSi₂(112)", "about": "Part of a network of reactions for the thermal atomic layer deposition of WSi2 on itself. The slab was cut from the crystal at rev-vdW-DF2's lattice (a = 3.226, c = 7.858 Å), and is 8.4 Å thick, with its lowest 57% of atoms held and Si outermost. In rev-vdW-DF2 it had the lowest surface energy of 19 endings of 9 low-index faces that aren't polar, each in its smallest cell, at chemical potentials midway between those of the film's equilibria with its two neighbouring solids. In rev-vdW-DF2's tests of this slab with Cl, CO and an adatom, a finer k-mesh than the energies' moved an energy of adsorption by up to 0.005 eV (0.3%), a wider cell (where the site was the same) by 0.04 eV (2.4%), and more held layers by 0.09 eV (5.5%), where the percentages are of those energies' mean size. Its outer atoms shift off their symmetric places, in patterns that lie within 0.02 eV a cell of one another. The film is taken to be this form of the crystal, though it may grow in another, or be amorphous.", "method": "Plane-wave PAW DFT. rev-vdW-DF2 made the structures and vibrations, from starts that learned potentials proposed, and r²SCAN+rVV10, optB88-vdW and RPBE are single points on those structures. optB88-vdW is close kin to rev-vdW-DF2, so their agreement shows little, and RPBE has no dispersion, so it binds large fragments too weakly. A star marks what is adsorbed. Each fragment is alone in its cell on a clean face, where a film that grows is crowded and rough. Energies are electronic, with no zero-point energy unless they say so. The slab is W32Si80, with its lowest 64 atoms held, in a cell of 1.66 nm² by 27.5 Å, with a dipole correction. Its k-mesh is 2×2 shifted for structures and 3×3 shifted for energies, which are extrapolated from a Gaussian smearing of 0.2 eV. Each energy had a search for lower electronic states. rev-vdW-DF2's also tested for a magnet, and the other methods have spin only where it found one. Free molecules and solids were relaxed in rev-vdW-DF2 too, in cells and meshes of their own, and each method has one cutoff for them and the slab. Atoms count as bonded within 1.22 times the sum of their covalent radii plus 0.1 Å, and hollows of different stacking aren't told apart. Wavenumbers are with the slab held still, so by the reduced mass the stretch of a bond to one of its atoms is too low, by up to about half where that atom is much the lighter.", "search": "The learned potential PET-MAD relaxed 112 starts, which were made by docking it at random sites. It then tried 96 changes to the lowest. Another learned potential relaxed 144 more starts. DFT relaxed 4 of the proposed structures.", "known_errors": ["Against 9 binding energies of H, O and small molecules on Ru, Rh and Ir, derived from measurements, the mean absolute error was 0.33 eV (29% of the mean size) in rev-vdW-DF2, 0.49 (43%) in r²SCAN+rVV10, 0.33 (29%) in optB88-vdW and 0.29 (25%) in RPBE. In rev-vdW-DF2, all of them were too strong. RPBE's error is mostly that of NH₃ and two alkanes, which it binds too weakly or not at all. In rev-vdW-DF2, 7 differences between them of over 0.2 eV (0.61 on average) were 25% off, and 100% had the right sign. So rev-vdW-DF2 missed our pass mark (0.2 eV and 25%, with differences under 50% off and 85% right in sign). Trends between faces are barely tested. No measured case had a halogen, a precursor or a large ligand, or was on Mo or a compound.", "In all 26 whole reactions that were checked against tabulated enthalpies (of metal halides, carbonyls and RuO₄), all four methods put the way from the gaseous precursor to the film too far uphill, by a mean 1.6 to 1.9 eV a molecule (47% to 57% of the mean size). Their spread doesn't show this error, and how it's shared among the steps is unknown.", "A random 75 early fragments were searched again, about three times as hard and from another seed. In rev-vdW-DF2 that found a state over 0.1 eV lower (3% of a mean formation energy) in 6 of them, by at most 0.8 eV. The larger ones among them had had about 50 to 65 starts on PET-MAD, where later ones have 112."], "first_starts_that_became_something_else_on_PET-MAD": {"W(OCCO)(CO)3*": 9, "W(CO)4* + CO*": 2, "WC(CO)4* + O*": 2, "W(CCO)(CO)3* + O*": 1}, "formation_energy_eV": {"reaction": "W(solid) + 5 CH4(g) + 5 H2O(g) → W(CO)5* + 15 H2(g)", "rev-vdW-DF2": 8.5, "r²SCAN+rVV10": 9.67, "optB88-vdW": 7.88, "RPBE": 10.34, "range": "2.46 eV, 27% of their mean size (1.79 eV without RPBE)", "signs": "agree"}, "in_rev-vdW-DF2": {"bonded": "W to 1 Si and 1 W; C to 2 Si and 1 W; O to 1 Si", "bonds_to_the_slab_Å": {"W1–Si(s)": [2.5], "W1–W(s)": [3.13], "C6–Si(s)": [1.86, 2.28], "C6–W(s)": [2.38], "O7–Si(s)": [1.67]}, "own_bonds_Å": {"W1–C2": 2.03, "C2–O3": 1.16, "W1–C4": 2.02, "C4–O5": 1.15, "W1–C6": 2.18, "C6–O7": 1.45, "W1–C8": 2.03, "C8–O9": 1.16, "W1–C10": 2.06, "C10–O11": 1.16}, "bader_charge_e": -2.02, "bader_charges_e": {"W1": 1.4, "C2": 0.77, "O3": -1.14, "C4": 0.85, "O5": -1.1, "C6": -0.81, "O7": -1.28, "C8": 0.79, "O9": -1.11, "C10": 0.73, "O11": -1.13}, "work_function_eV": {"clean": 4.64, "with_it": 5.2}, "d_band_centre_of_the_bonded_atoms_when_clean_eV": -0.3, "largest_move_of_a_slab_atom_Å": 0.56, "poses_and_their_eV_above_it_on_the_structures_mesh": [["W to 1 Si and 1 W; C to 2 Si and 1 W; O to 1 Si", 0.0], ["W to 2 Si and 1 W; C to 1 Si and 1 W; O to 1 Si; C to 1 Si", 0.0], ["W to 2 Si and 1 W", 0.22]], "structure_Å": "W1 0.00 0.00 1.94; C2 -1.83 0.84 2.22; O3 -2.86 1.25 2.55; C4 0.55 1.08 3.55; O5 0.84 1.74 4.46; C6 0.73 1.75 0.86; O7 0.08 3.04 0.96; C8 -0.69 -1.50 3.12; O9 -1.09 -2.36 3.79; C10 1.76 -1.02 2.21; O11 2.66 -1.64 2.62; W(s) 0.34 0.52 -1.14; Si(s) -1.04 -1.36 0.11; Si(s) -0.74 2.85 -0.49; Si(s) 2.43 1.93 0.12"}, "run_times": ["a search for a fragment's poses with the learned potential PET-MAD (123 atoms): 1,311 s on 16 vCPUs (AMD EPYC).", "relaxations with a learned potential, and not DFT (123 atoms): 52 s on one shared H100.", "rev-vdW-DF2 relaxation of a slab, 5 runs (112 to 123 atoms): 51 to 475 s each on 16 vCPUs (AMD EPYC).", "rev-vdW-DF2 single point on a slab, with a search for lower electronic states, 4 runs (112 to 123 atoms): 35 to 427 s each on 16 vCPUs (AMD EPYC).", "r²SCAN+rVV10 single point on a slab, with a search for lower electronic states, 2 runs (112 to 123 atoms): 165 to 221 s each on 16 vCPUs (AMD EPYC).", "optB88-vdW single point on a slab, with a search for lower electronic states, 2 runs (112 to 123 atoms): 110 to 124 s each on 16 vCPUs (AMD EPYC).", "RPBE single point on a slab, with a search for lower electronic states, 2 runs (112 to 123 atoms): 62 to 100 s each on 16 vCPUs (AMD EPYC).", "rev-vdW-DF2 force constants of an adsorbate by finite differences in the DFT code, 2 runs (123 atoms): 755 to 1,236 s each on 16 vCPUs (AMD EPYC)."]}